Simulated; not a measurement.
{"formula": "FrCe2CuSe4", "space_group": "Cmcm", "property": "Bader charges", "method": {"name": "r²SCAN+rVV10, with Bader's analysis of the density", "program": "our DFT code", "known_error": "In our tests on over 100 crystals, our DFT code's and VASP's mean charges of an element differed by 0.01 e in the median, and by about 0.3 e at most, in perchlorates, where our DFT code's match a calculation with all the electrons."}, "notes": ["Sites are numbered by element in the order of the structure's list, and are given only where an element's atoms differ by 0.05 e or more.", "A Bader charge is not an oxidation state: in a salt it's usually smaller, and in an alloy it also counts how the atoms share the space.", "Our own script averages the atoms' charges, and gives any maximum of the density on a bond between two like atoms of a non-metal or metalloid to those atoms.", "The values leave out spin–orbit coupling.", "The remaining notes are on the crystal's structure and ground state.", "One compound that might be among its lowest competing phases, FrCe₂Cu₃Se₅ (structure by analogy, space group Cm, with 22 atoms in its primitive cell), went uncalculated, so the energy above the hull may be too low.", "Nearly all the compounds of Fr from which the hull is built are copies of like elements' compounds, so a missing competing phase is likelier than usual.", "r²SCAN leaves the 4f electron of trivalent Ce at the Fermi level, which can make an insulator a metal. A partly filled 4f shell has several states in r²SCAN, and a calculation can end in one that is up to 0.1 eV per atom above the lowest.", "Beside the open 4f shell of trivalent Ce, Eu or Yb, the gap in r²SCAN+rVV10 usually opens at the 4f levels, and was 4 to 8 times too narrow in our tests on five oxides.", "r²SCAN+rVV10 can choose the wrong magnetic order, or give one to a crystal that really has none."], "caution": "The crystal's structure or ground state is in some doubt; see the notes after the results.", "values": {"mean_charges_e": {"Fr": 0.78, "Ce": 1.79, "Cu": 0.36, "Se": -1.18}, "charges_of_unlike_sites_e": {"Se1": -1.31, "Se2": -1.08, "Se3": -1.17}, "mean_basin_volumes_Å3": {"Fr": 39.0, "Ce": 21.7, "Cu": 15.3, "Se": 35.0}}, "structure": {"cell": {"a": 4.283, "b": 15.085, "c": 14.702}, "sites": [["Fr", "4c", 0, 0.1036, 0.25], ["Ce", "8f", 0, 0.3656, 0.0595], ["Cu", "4c", 0, 0.8323, 0.25], ["Se", "4a", 0, 0, 0], ["Se", "4c", 0, 0.4162, 0.25], ["Se", "8f", 0, 0.2581, 0.6106]], "relaxed_in": "r²SCAN+rVV10", "starting_structure": "a guess, made by putting other elements into another crystal's structure, with its cell estimated from like compounds, by learned potentials and a fit to DFT's volumes"}, "ground_state": {"method": "r²SCAN+rVV10", "program": "our DFT code", "energy_above_hull_meV_per_atom": 0, "magnetic_order": "antiferromagnetic", "kind_of_order_is_decided_in_this_method": false}, "notes_on_the_results": {"notes": ["The remaining notes are on the crystal's structure and ground state.", "The magnetic order is undecided, since the states that were compared may fill their orbitals differently."]}, "run_times": {"this_property": ["Our DFT code, r²SCAN+rVV10 single point with Bader charges (16 atoms, 80 k-points, spin-polarised): 3.8 min on 16 vCPUs (Intel Xeon)."]}}